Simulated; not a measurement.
{"series": "Capture at the (0/-1) level of interstitials in α-Al₂O₃", "what_changes": "the atom that is put in", "about": "These values are gathered from the members' own records, and the series may have further members that aren't given here. A pair of members is compared in the methods that have both. The methods disagree on it if two put it in opposite orders, each by more than any stated margin, and it's otherwise too close to tell if one is within that margin. Signs are counted likewise. A percentage is null where the mean size is within the margin. Agreement between methods doesn't show that they're right.", "quantities": [{"quantity": "the level above the valence band, in eV", "methods_and_checks": ["DFT, in supercells of 120 to 224 sites, with the screened hybrid HSE06, r²SCAN with 1/ε∞ of exact exchange (DD-r²SCAN), the middle-range hybrid HISS and plain r²SCAN. Each has its own band edges and its own curves, along the line between the two charges' minima. A small v is a vacancy. HSE06's levels passed their lab check, missing 55 measured ones, mostly in Si, Ge and GaN, by 0.13 eV on average (10% of the gap), while HISS's and r²SCAN's failed it. HSE06's differences within a host missed by 0.14 eV, nearly their own mean size, its only three in oxides were about 0.4 eV too shallow, and no gate oxide or silicon nitride was checked."], "members": [{"member": "H_i", "note": "0 is never the stable charge.", "HSE06": 4.9, "DD-r²SCAN": 6.06, "HISS": 5.57, "r²SCAN": 4.17}, {"member": "C_i", "note": "Its own record has further notes.", "HSE06": 4.88, "DD-r²SCAN": 5.89, "HISS": 5.54, "r²SCAN": 4.03}, {"member": "N_i", "note": "Its own record has further notes.", "HSE06": 3.93, "DD-r²SCAN": 5.02, "HISS": 4.53, "r²SCAN": 3.19}, {"member": "O_i", "note": "-1 is never the stable charge. Its own record has further notes.", "HSE06": 4.68, "DD-r²SCAN": 5.71, "HISS": 5.42, "r²SCAN": 3.69}, {"member": "Co_i", "note": "0 is never the stable charge. Its own record has further notes.", "HSE06": 7.2, "DD-r²SCAN": 8.88, "HISS": 8.19, "r²SCAN": 6.11}, {"member": "Ni_i", "note": "-1 is never the stable charge.", "HSE06": 8.01, "DD-r²SCAN": 9.26, "HISS": 8.95, "r²SCAN": 7.05}, {"member": "Ru_i", "note": "-1 is never the stable charge. Its own record has further notes.", "HSE06": 6.68, "DD-r²SCAN": 8.04, "HISS": 7.61, "r²SCAN": 5.83}, {"member": "Rh_i", "note": "Its own record has further notes.", "HSE06": 5.85, "DD-r²SCAN": 7.17, "HISS": 6.8, "r²SCAN": 4.97}, {"member": "Ag_i", "note": "0 is never the stable charge. Its own record has further notes.", "HSE06": 6.24, "DD-r²SCAN": 7.43, "HISS": 6.99, "r²SCAN": 5.51}, {"member": "Ta_i", "note": "-1 is never the stable charge. Its own record has further notes.", "HSE06": 7.31, "DD-r²SCAN": 8.38, "HISS": 8.01, "r²SCAN": 6.56}, {"member": "W_i", "note": "-1 is never the stable charge. Its own record has further notes.", "HSE06": 7.38, "DD-r²SCAN": 8.52, "HISS": 8.14, "r²SCAN": 6.55}, {"member": "Ir_i", "note": "0 is never the stable charge. Its own record has further notes.", "HSE06": 5.13, "DD-r²SCAN": 6.35, "HISS": 5.94, "r²SCAN": 4.3}, {"member": "Pt_i", "note": "-1 is never the stable charge. Its own record has further notes.", "HSE06": 6.38, "DD-r²SCAN": 7.63, "HISS": 7.36, "r²SCAN": 5.4}, {"member": "Au_i", "note": "0 is never the stable charge. Its own record has further notes.", "HSE06": 5.43, "DD-r²SCAN": 6.56, "HISS": 6.16, "r²SCAN": 4.6}], "agreement": {"margin": 0.03, "all methods": {"on_each_member's_sign": {"agree": 14, "disagree": 0}, "on_each_pair's_order": {"agree": 86, "disagree": 3, "too_close_to_tell": 2}}, "DD-r²SCAN against HSE06": {"on_each_member's_sign": {"agree": 14, "disagree": 0}, "on_each_pair's_order": {"agree": 88, "disagree": 2, "too_close_to_tell": 1}, "mean_difference": 1.21, "mean_absolute_difference_as_percent_of_the_mean_size": 20.1, "mean_absolute_difference_in_changes_between_members_as_percent_of_their_mean_size": 12.6}, "HISS against HSE06": {"on_each_member's_sign": {"agree": 14, "disagree": 0}, "on_each_pair's_order": {"agree": 88, "disagree": 2, "too_close_to_tell": 1}, "mean_difference": 0.801, "mean_absolute_difference_as_percent_of_the_mean_size": 13.3, "mean_absolute_difference_in_changes_between_members_as_percent_of_their_mean_size": 10.6}, "r²SCAN against HSE06": {"on_each_member's_sign": {"agree": 14, "disagree": 0}, "on_each_pair's_order": {"agree": 88, "disagree": 1, "too_close_to_tell": 2}, "mean_difference": -0.86, "mean_absolute_difference_as_percent_of_the_mean_size": 14.3, "mean_absolute_difference_in_changes_between_members_as_percent_of_their_mean_size": 8.7}}}, {"quantity": "the mean of the two charges' relaxation energies, in eV", "methods_and_checks": ["DFT, in supercells of 120 to 224 sites, with the screened hybrid HSE06, r²SCAN with 1/ε∞ of exact exchange (DD-r²SCAN), the middle-range hybrid HISS and plain r²SCAN. Each has its own band edges and its own curves, along the line between the two charges' minima. A small v is a vacancy. These missed their lab check: 20 in HSE06, mostly in GaN, were too large by 0.17 eV on average (53% of their mean), as an offset and not a factor, though changes within a host were good to 28%."], "members": [{"member": "H_i", "note": "0 is never the stable charge.", "HSE06": 2.44, "DD-r²SCAN": 2.66, "HISS": 2.68, "r²SCAN": 2.37}, {"member": "C_i", "note": "Its own record has further notes.", "DD-r²SCAN": 1.82, "r²SCAN": 1.69}, {"member": "N_i", "note": "Its own record has further notes.", "HSE06": 1.62, "DD-r²SCAN": 1.74, "HISS": 1.74, "r²SCAN": 1.54}, {"member": "O_i", "note": "-1 is never the stable charge. Its own record has further notes. HSE06's, DD-r²SCAN's, HISS's and r²SCAN's rest on an extended curve.", "HSE06": 3.89, "DD-r²SCAN": 4.19, "HISS": 4.34, "r²SCAN": 3.45}, {"member": "Co_i", "note": "0 is never the stable charge. Its own record has further notes.", "DD-r²SCAN": 2.33, "HISS": 2.12, "r²SCAN": 1.89}, {"member": "Ni_i", "note": "-1 is never the stable charge. HSE06's, DD-r²SCAN's, HISS's and r²SCAN's rest on an extended curve.", "r²SCAN": 1.62}, {"member": "Ru_i", "note": "-1 is never the stable charge. Its own record has further notes. HSE06's, DD-r²SCAN's, HISS's and r²SCAN's rest on an extended curve.", "HSE06": 2.88, "DD-r²SCAN": 3.0, "HISS": 3.0}, {"member": "Rh_i", "note": "Its own record has further notes.", "HSE06": 1.91, "DD-r²SCAN": 2.09, "HISS": 2.06}, {"member": "Ag_i", "note": "0 is never the stable charge. Its own record has further notes.", "HSE06": 1.79, "DD-r²SCAN": 1.98, "HISS": 2.01, "r²SCAN": 1.69}, {"member": "Ta_i", "note": "-1 is never the stable charge. Its own record has further notes. HSE06's, DD-r²SCAN's, HISS's and r²SCAN's rest on an extended curve.", "HSE06": 2.34, "DD-r²SCAN": 2.5, "HISS": 2.44, "r²SCAN": 2.26}, {"member": "W_i", "note": "-1 is never the stable charge. Its own record has further notes. HSE06's, DD-r²SCAN's, HISS's and r²SCAN's rest on an extended curve."}, {"member": "Ir_i", "note": "0 is never the stable charge. Its own record has further notes.", "HSE06": 1.64, "DD-r²SCAN": 1.81, "HISS": 1.8, "r²SCAN": 1.61}, {"member": "Pt_i", "note": "-1 is never the stable charge. Its own record has further notes. HSE06's, DD-r²SCAN's, HISS's and r²SCAN's rest on an extended curve.", "DD-r²SCAN": 2.13, "HISS": 2.14, "r²SCAN": 1.82}, {"member": "Au_i", "note": "0 is never the stable charge. Its own record has further notes.", "HSE06": 1.58, "DD-r²SCAN": 1.73, "r²SCAN": 1.49}]}, {"quantity": "the classical barrier to capturing an electron, in eV, where the level is in the gap and the curves give one under 2.5", "methods_and_checks": ["DFT, in supercells of 120 to 224 sites, with the screened hybrid HSE06, r²SCAN with 1/ε∞ of exact exchange (DD-r²SCAN), the middle-range hybrid HISS and plain r²SCAN. Each has its own band edges and its own curves, along the line between the two charges' minima. A small v is a vacancy. These missed their lab check: half of 16 in HSE06 were 0.12 to 2.3 eV where the measured activation energy is under 0.09, so a high one doesn't show that the real capture is slow."], "members": [{"member": "H_i", "note": "0 is never the stable charge.", "HSE06": 0.09, "r²SCAN": 0.05}, {"member": "C_i", "note": "Its own record has further notes.", "HSE06": 0.44, "DD-r²SCAN": 1.14}, {"member": "N_i", "note": "Its own record has further notes."}, {"member": "O_i", "note": "-1 is never the stable charge. Its own record has further notes. HSE06's, DD-r²SCAN's, HISS's and r²SCAN's rest on an extended curve.", "HSE06": 0.07, "DD-r²SCAN": 0.01, "HISS": 0.05, "r²SCAN": 0.03}, {"member": "Co_i", "note": "0 is never the stable charge. Its own record has further notes."}, {"member": "Ni_i", "note": "-1 is never the stable charge. HSE06's, DD-r²SCAN's, HISS's and r²SCAN's rest on an extended curve."}, {"member": "Ru_i", "note": "-1 is never the stable charge. Its own record has further notes. HSE06's, DD-r²SCAN's and r²SCAN's rest on an extended curve."}, {"member": "Rh_i", "note": "Its own record has further notes.", "HSE06": 0.09, "r²SCAN": 0.05}, {"member": "Ag_i", "note": "0 is never the stable charge. Its own record has further notes.", "HSE06": 0.01, "HISS": 0.05, "r²SCAN": 0.0}, {"member": "Ta_i", "note": "-1 is never the stable charge. Its own record has further notes. HSE06's, DD-r²SCAN's, HISS's and r²SCAN's rest on an extended curve."}, {"member": "W_i", "note": "-1 is never the stable charge. Its own record has further notes. HSE06's, DD-r²SCAN's, HISS's and r²SCAN's rest on an extended curve."}, {"member": "Ir_i", "note": "0 is never the stable charge. Its own record has further notes."}, {"member": "Pt_i", "note": "-1 is never the stable charge. Its own record has further notes. HSE06's, DD-r²SCAN's, HISS's and r²SCAN's rest on an extended curve.", "HSE06": 0.06, "DD-r²SCAN": 0.0, "HISS": 0.05, "r²SCAN": 0.06}, {"member": "Au_i", "note": "0 is never the stable charge. Its own record has further notes."}]}, {"quantity": "the classical barrier to capturing a hole, in eV, where the level is in the gap and the curves give one under 2.5", "methods_and_checks": ["DFT, in supercells of 120 to 224 sites, with the screened hybrid HSE06, r²SCAN with 1/ε∞ of exact exchange (DD-r²SCAN), the middle-range hybrid HISS and plain r²SCAN. Each has its own band edges and its own curves, along the line between the two charges' minima. A small v is a vacancy. These missed their lab check: half of 16 in HSE06 were 0.12 to 2.3 eV where the measured activation energy is under 0.09, so a high one doesn't show that the real capture is slow."], "members": [{"member": "H_i", "note": "0 is never the stable charge. HISS's and r²SCAN's rest on an extended curve."}, {"member": "C_i", "note": "Its own record has further notes. r²SCAN's rests on an extended curve.", "HSE06": 1.96, "r²SCAN": 1.12}, {"member": "N_i", "note": "Its own record has further notes. DD-r²SCAN's and HISS's rest on an extended curve."}, {"member": "O_i", "note": "-1 is never the stable charge. Its own record has further notes."}, {"member": "Co_i", "note": "0 is never the stable charge. Its own record has further notes. HSE06's is over 2.5."}, {"member": "Ni_i", "note": "-1 is never the stable charge. HSE06's is over 2.5."}, {"member": "Ru_i", "note": "-1 is never the stable charge. Its own record has further notes. HSE06's is not found, as too few points count."}, {"member": "Rh_i", "note": "Its own record has further notes. HSE06's is over 2.5."}, {"member": "Ag_i", "note": "0 is never the stable charge. Its own record has further notes. HSE06's is over 2.5."}, {"member": "Ta_i", "note": "-1 is never the stable charge. Its own record has further notes. HSE06's is over 2.5."}, {"member": "W_i", "note": "-1 is never the stable charge. Its own record has further notes. HSE06's is over 2.5."}, {"member": "Ir_i", "note": "0 is never the stable charge. Its own record has further notes. HSE06's is over 2.5. r²SCAN's rests on an extended curve."}, {"member": "Pt_i", "note": "-1 is never the stable charge. Its own record has further notes. HSE06's is over 2.5."}, {"member": "Au_i", "note": "0 is never the stable charge. Its own record has further notes. HSE06's is over 2.5."}]}]}